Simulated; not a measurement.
{"formula": "Zr3Mn8Zn", "space_group": "P3m1", "property": "Bader charges", "method": {"name": "r²SCAN, with Bader's analysis of the density", "program": "our DFT code", "known_error": "In our tests on over 100 crystals, our DFT code's and VASP's mean charges of an element differed by 0.01 e in the median, and by about 0.3 e at most, in perchlorates, where our DFT code's match a calculation with all the electrons."}, "notes": ["Sites are numbered by element in the order of the structure's list, and are given only where an element's atoms differ by 0.05 e or more.", "A Bader charge is not an oxidation state: in a salt it's usually smaller, and in an alloy it also counts how the atoms share the space.", "Our own script averages the atoms' charges, and gives any maximum of the density on a bond between two like atoms of a non-metal or metalloid to those atoms.", "Electrons between the atoms, as in an electride, count as an atom's unless the density has a maximum there.", "The remaining notes are on the crystal's structure and ground state.", "r²SCAN can give a metal moments that are too large, or that the real one lacks, and can choose the wrong order.", "r²SCAN's large moments on Mn made several metals' volumes over 5% too large in our tests."], "caution": "The crystal's structure or ground state is in some doubt; see the notes after the results.", "values": {"mean_charges_e": {"Zr": 1.2, "Mn": -0.42, "Zn": -0.26}, "charges_of_unlike_sites_e": {"Mn1": -0.52, "Mn2": -0.3, "Mn3": -0.46, "Mn4": -0.38}, "mean_basin_volumes_Å3": {"Zr": 15.8, "Mn": 15.9, "Zn": 16.9}}, "structure": {"cell": {"a": 5.182, "c": 8.238}, "sites": [["Zr", "1a", 0, 0, 0], ["Zr", "1a", 0, 0, 0.3636], ["Zr", "1b", "1/3", "2/3", 0.5196], ["Mn", "1c", "2/3", "1/3", 0.4355], ["Mn", "1c", "2/3", "1/3", 0.9368], ["Mn", "3d", 0.4954, 0.5046, 0.1879], ["Mn", "3d", 0.8376, 0.1624, 0.6896], ["Zn", "1b", "1/3", "2/3", 0.8824]], "relaxed_in": "r²SCAN", "starting_structure": "a calculated one, made by putting other elements into a structure from the Materials Project or the Crystallography Open Database and relaxing it with the learned potential PET-OMat"}, "ground_state": {"method": "r²SCAN", "program": "our DFT code", "energy_above_hull_meV_per_atom": 62, "magnetic_order": "antiferromagnetic"}, "notes_on_the_results": {"notes": ["The remaining notes are on the crystal's structure and ground state.", "A non-collinear magnetic order, of which none was calculated, is likely to be lower.", "In its magnetic order, a distortion strains the crystal by up to 1.1% and shifts atoms by up to 0.09 Å, which is averaged out in the structure that is given."]}, "run_times": {"this_property": ["Our DFT code, r²SCAN single point with Bader charges (24 atoms, 216 k-points, spin-polarised): 4.3 min on 16 vCPUs (AMD EPYC)."]}}